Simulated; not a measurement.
{"formula": "CaPtZn2Ge", "space_group": "Imm2", "property": "Bader charges", "method": {"name": "r²SCAN, with Bader's analysis of the density", "program": "our DFT code", "known_error": "In our tests on over 100 crystals, our DFT code's and VASP's mean charges of an element differed by 0.01 e in the median, and by about 0.3 e at most, in perchlorates, where our DFT code's match a calculation with all the electrons."}, "notes": ["Sites are numbered by element in the order of the structure's list, and are given only where an element's atoms differ by 0.05 e or more.", "A Bader charge is not an oxidation state: in a salt it's usually smaller, and in an alloy it also counts how the atoms share the space.", "Our own script averages the atoms' charges, and gives any maximum of the density on a bond between two like atoms of a non-metal or metalloid to those atoms.", "Electrons between the atoms, as in an electride, count as an atom's unless the density has a maximum there.", "The values leave out spin–orbit coupling."], "values": {"mean_charges_e": {"Ca": 1.43, "Pt": -1.15, "Zn": 0.05, "Ge": -0.39}, "charges_of_unlike_sites_e": {"Zn1": -0.05, "Zn2": 0.16}, "mean_basin_volumes_Å3": {"Ca": 13.9, "Pt": 25.1, "Zn": 16.1, "Ge": 20.8}}, "structure": {"cell": {"a": 4.157, "b": 4.146, "c": 10.671}, "sites": [["Ca", "2a", 0, 0, 0], ["Pt", "2b", 0, 0.5, 0.2444], ["Zn", "2a", 0, 0, 0.383], ["Zn", "2b", 0, 0.5, 0.7507], ["Ge", "2a", 0, 0, 0.6149]], "relaxed_in": "r²SCAN", "starting_structure": "a calculated one from the Alexandria database"}, "ground_state": {"method": "r²SCAN", "program": "our DFT code", "energy_above_hull_meV_per_atom": 99, "magnetic_order": "none"}, "run_times": {"this_property": ["Our DFT code, r²SCAN single point with Bader charges (5 atoms, 960 k-points): 46 s on 4 vCPUs (Intel Xeon)."]}}